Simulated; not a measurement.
{"formula": "BaIrO3", "space_group": "C2/m", "property": "electric field gradients and quadrupole couplings", "method": {"name": "r²SCAN", "program": "dft", "known_error": "These runs use the DFT code's usual PAW data, as the ground state did."}, "notes": ["The gradients are for atoms at rest. Vzz is the tensor's principal value of largest size. A coupling is the size of eQVzz/h, for the isotope's tabulated quadrupole moment Q (Stone, IAEA, INDC(NDS)-0833, 2021). A site's number counts its element's sites in the structure's order.", "Spin–orbit coupling is left out, which can move the gradients at and beside Ir. In our tests it moved some heavy elements' by next to nothing, and Bi's in Bi₂Se₃ by over half.", "The gradients are those of the magnetic state, whose order, uneven filling of the orbitals or slight distortion can give a site a gradient or an asymmetry that the structure's symmetry forbids. Where it makes a site's atoms differ, the largest is given. An NQR line leaves out the hyperfine field of that order, which would split it.", "The gradient at Ir depends on how its open d shell is filled, which spin–orbit coupling, left out here, can change. In our tests on four salts of Fe with nearly degenerate d orbitals, the splittings were mostly 1.6 to 3 times too large.", "The remaining notes are on the crystal's structure and ground state.", "A real form can lie above another if it is made at high pressure or temperature. DFT can also misrank two forms, as r²SCAN puts rutile above anatase, and hcp Co above bcc.", "Without a U, r²SCAN can turn an insulating oxide or halide with moments into a metal.", "r²SCAN can give a metal moments that are too large, or that the real one lacks, and can choose the wrong order."], "caution": "Some of these results are doubtful; see the notes after them.", "structure": {"cell": {"a": 10.096, "b": 5.751, "c": 14.897, "beta": 103.36}, "sites": [["Ba", "4i", 0.1342, 0, 0.4265], ["Ba", "4i", 0.2709, 0, 0.7482], ["Ba", "4i", 0.3523, 0, 0.0763], ["Ir", "2a", 0, 0, 0], ["Ir", "2d", 0, 0.5, 0.5], ["Ir", "4i", 0.0361, 0, 0.1742], ["Ir", "4i", 0.422, 0, 0.3257], ["O", "4i", 0.1428, 0, 0.9242], ["O", "4i", 0.2139, 0, 0.2705], ["O", "4i", 0.3855, 0, 0.5962], ["O", "8j", 0.0476, 0.2512, 0.762], ["O", "8j", 0.1024, 0.2313, 0.0938], ["O", "8j", 0.1141, 0.2602, 0.5836]], "relaxed_in": "r²SCAN", "starting_structure": "a measured one from the Crystallography Open Database"}, "values": {"sites": {"Ba1": {"Vzz_1e21_V_per_m2": 9.31, "asymmetry": 0.83, "isotope": "137Ba", "quadrupole_coupling_size_MHz": 53.1, "highest_NQR_line_MHz": 29.5}, "Ba2": {"Vzz_1e21_V_per_m2": 5.05, "asymmetry": 0.63, "isotope": "137Ba", "quadrupole_coupling_size_MHz": 28.8, "highest_NQR_line_MHz": 15.3}, "Ba3": {"Vzz_1e21_V_per_m2": 7.93, "asymmetry": 0.04, "isotope": "137Ba", "quadrupole_coupling_size_MHz": 45.2, "highest_NQR_line_MHz": 22.6}, "Ir1": {"Vzz_1e21_V_per_m2": 36.1, "asymmetry": 0.01, "Vzz_axis": "at 48° to its shortest bond (to O)", "isotope": "191Ir", "quadrupole_coupling_size_MHz": 712, "highest_NQR_line_MHz": 356}, "Ir2": {"Vzz_1e21_V_per_m2": 36.8, "asymmetry": 0.01, "Vzz_axis": "at 52° to its shortest bond (to O)", "isotope": "191Ir", "quadrupole_coupling_size_MHz": 726, "highest_NQR_line_MHz": 363}, "Ir3": {"Vzz_1e21_V_per_m2": 22.1, "asymmetry": 0.11, "Vzz_axis": "at 43° to its shortest bond (to O)", "isotope": "191Ir", "quadrupole_coupling_size_MHz": 436, "highest_NQR_line_MHz": 219}, "Ir4": {"Vzz_1e21_V_per_m2": 19.7, "asymmetry": 0.17, "Vzz_axis": "at 53° to its shortest bond (to O)", "isotope": "191Ir", "quadrupole_coupling_size_MHz": 389, "highest_NQR_line_MHz": 195}, "O1": {"Vzz_1e21_V_per_m2": -12.3, "asymmetry": 0.09, "isotope": "17O", "quadrupole_coupling_size_MHz": 7.59, "highest_NQR_line_MHz": 2.27}, "O2": {"Vzz_1e21_V_per_m2": 13.9, "asymmetry": 0.37, "isotope": "17O", "quadrupole_coupling_size_MHz": 8.62, "highest_NQR_line_MHz": 2.52}, "O3": {"Vzz_1e21_V_per_m2": -12.4, "asymmetry": 0.26, "isotope": "17O", "quadrupole_coupling_size_MHz": 7.65, "highest_NQR_line_MHz": 2.26}, "O4": {"Vzz_1e21_V_per_m2": 12.3, "asymmetry": 0.0, "isotope": "17O", "quadrupole_coupling_size_MHz": 7.6, "highest_NQR_line_MHz": 2.28}, "O5": {"Vzz_1e21_V_per_m2": -11.2, "asymmetry": 0.24, "isotope": "17O", "quadrupole_coupling_size_MHz": 6.92, "highest_NQR_line_MHz": 2.05}, "O6": {"Vzz_1e21_V_per_m2": -11.6, "asymmetry": 0.13, "isotope": "17O", "quadrupole_coupling_size_MHz": 7.17, "highest_NQR_line_MHz": 2.14}}}, "ground_state": {"method": "r²SCAN", "program": "dft", "energy_above_hull_meV_per_atom": 11, "magnetic_order": "antiferromagnetic", "kind_of_order_is_decided_in_this_method": false}, "notes_on_the_results": {"notes": ["By Löwdin's projections in the DFT code, Ir1's d orbitals hold 7.11 electrons, and dxy + dx²−y² − (dxz + dyz)/2 − dz² is +0.56, with z along the axis of Vzz; Ir2's d orbitals hold 7.12 electrons, and dxy + dx²−y² − (dxz + dyz)/2 − dz² is +0.57, with z along the axis of Vzz; Ir3's d orbitals hold 7.03 electrons, and dxy + dx²−y² − (dxz + dyz)/2 − dz² is +0.27, with z along the axis of Vzz. These counts move charge from anions to cations, so they compare only between sites with like neighbours, and to about 0.03 electron. A positive imbalance makes Vzz more positive, but uneven p orbitals, which aren't counted, often outweigh it.", "The gradient at Ir1, Ir2, Ir3 and Ir4 is less sure than the known error says.", "At Ba1, Ba2, Ba3, O1, O2, O3, O4, O5 and O6, a coarser mesh of k-points may change the gradient by up to a quarter, or by 0.04 × 10²¹ V/m² where it is small.", "Where the asymmetry is near 1, Vzz's sign and axis say little.", "The remaining notes are on the crystal's structure and ground state.", "The crystal lies 11 meV per atom above another structure of this formula, one from our own calculations in space group Pnma.", "The magnetic order is undecided, since the lowest states are too close to rank with confidence."]}, "run_times": {"this_property": ["r²SCAN single point with electric field gradients (30 atoms, 243 k-points, spin-polarised): 6.0 min on 16 vCPUs (Intel Xeon).", "r²SCAN single point with electric field gradients on a coarser k-mesh as a check (30 atoms, 147 k-points, spin-polarised): 1.8 min on 16 vCPUs (Intel Xeon).", "r²SCAN single point (30 atoms, 240 k-points, spin-polarised): 2.4 min on 16 vCPUs (AMD EPYC).", "Together these used 2.7 vCPU-hours."]}}